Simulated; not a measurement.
{"series": "Si3H8* → SiH3SiH2* + SiH3* on C54-TiSi₂(111)", "what_changes": "the layer that covers the face", "about": "These values are gathered from the members' own records, and the series may have further members that aren't given here. A pair of members is compared in the methods that have both. The methods disagree on it if two put it in opposite orders, each by more than any stated margin, and it's otherwise too close to tell if one is within that margin. Signs are counted likewise. A percentage is null where the mean size is within the margin. Agreement between methods doesn't show that they're right.", "quantities": [{"quantity": "the top above the free molecule, in eV", "methods_and_checks": ["Plane-wave PAW DFT. rev-vdW-DF2 made the structures and vibrations, from starts that learned potentials proposed, and r²SCAN+rVV10, optB88-vdW and RPBE are single points on those structures. optB88-vdW is close kin to rev-vdW-DF2, so their agreement shows little. RPBE has no dispersion, so it binds large fragments too weakly, to the slab and to each other. A star marks what is adsorbed. Energies are electronic, with no zero-point energy unless they say so. PET-MAD ran with D3 dispersion. A covered cell keeps its whole layer, and no barrier to getting through that is counted. Against 15 barriers of small molecules on Ru, Rh, Ir and NiAl, derived from measurements (three are those of functionals that match molecular beams, one of them RPBE), the mean absolute error was 0.41 eV (46% of the mean size) in rev-vdW-DF2, 0.50 (55%) in r²SCAN+rVV10, 0.35 (39%) in optB88-vdW and 0.16 (18%) in RPBE. On average rev-vdW-DF2 put the 7 from the gas 0.56 eV (77%) too low, the 5 splittings on the surface 0.29 eV (31%) too low and the 3 recombinations 0.28 eV (22%) too high. In rev-vdW-DF2, 29 differences between them of over 0.2 eV (0.87 on average) were 58% off, and 86% had the right sign. So rev-vdW-DF2 missed our pass mark (0.2 eV and 25%, with differences under 50% off and 85% right in sign). RPBE met it. Trends between faces are barely tested. No measured case had a halogen, a precursor or a large ligand, or was on Mo or a silicide. That check is of clean faces. Among spectators only two values were checked, water's binding among O on Ru and CO's barrier to burning among O on Rh (with 0.44 of a layer, against the measured 0.5), and the mean absolute error was 0.18 eV (20% of the mean size) in rev-vdW-DF2, 0.33 (37%) in r²SCAN+rVV10, 0.18 (21%) in optB88-vdW and 0.27 (30%) in RPBE. These are too few for a pass."], "members": [{"member": "none", "rev-vdW-DF2": -0.51, "r²SCAN+rVV10": -0.48, "optB88-vdW": -0.39, "RPBE": 0.73}, {"member": "C6H6*, 3 in the cell, or 1.7 a nm² (C6H6 is benzene, C6H6)", "note": "Its own record lists doubts.", "rev-vdW-DF2": -0.05, "r²SCAN+rVV10": 0.05, "optB88-vdW": 0.18, "RPBE": 1.35}, {"member": "N(CH3)2*, 5 in the cell, or 3.7 a nm²", "note": "Its own record lists doubts. ", "r²SCAN+rVV10": 0.99, "optB88-vdW": 0.78, "RPBE": 2.49}, {"member": "(Cp)*, 7 in the cell, or 3.9 a nm² (Cp is cyclopentadienyl, C5H5)", "note": "Its own record lists doubts. ", "rev-vdW-DF2": 1.84, "r²SCAN+rVV10": 2.06, "optB88-vdW": 1.8, "RPBE": 3.89}, {"member": "CH3CH(CH3)O*, 6 in the cell, or 4.4 a nm²", "note": "Its own record lists doubts. ", "r²SCAN+rVV10": 1.92, "optB88-vdW": 2.12, "RPBE": 4.11}, {"member": "I*, 8 in the cell, or 5.9 a nm²", "note": "Its own record lists doubts. ", "rev-vdW-DF2": 0.74, "r²SCAN+rVV10": 0.8, "optB88-vdW": 0.89, "RPBE": 2.43}, {"member": "Si*, 12 in the cell, or 8.8 a nm²", "note": "Its own record lists doubts.", "rev-vdW-DF2": 0.37, "r²SCAN+rVV10": 0.4, "optB88-vdW": 0.37, "RPBE": 1.39}, {"member": "CH3*, 14 in the cell, or 10.3 a nm²", "note": "On the lowest proposed path DFT couldn't converge this step's saddle, so the barrier is only an estimate, which may be too high or too low. Its own record lists doubts. ", "r²SCAN+rVV10": 2.7, "optB88-vdW": 2.4, "RPBE": 3.6}, {"member": "Cl*, 14 in the cell, or 10.3 a nm²", "note": "Its own record lists doubts. ", "r²SCAN+rVV10": 2.31, "optB88-vdW": 1.86, "RPBE": 3.6}, {"member": "F*, 21 in the cell, or 15.4 a nm²", "note": "On the lowest proposed path DFT couldn't converge this step's saddle, so the barrier is only an estimate, which may be too high or too low. Its own record lists doubts. ", "r²SCAN+rVV10": 1.09, "optB88-vdW": 1.58, "RPBE": 3.17}]}]}